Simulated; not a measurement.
{"formula": "Ti4C2ON", "space_group": "P2/m", "property": "optical response and colour of a metal", "method": {"name": "r²SCAN", "program": "dft", "known_error": "In our tests on 21 metals, its reflectance near 633 nm missed the measured one by 4 percentage points in the median, but by 19 to 28 in copper, TiN and AuAl₂, and in an earlier test by 38 in VN."}, "notes": ["The spectrum is that of independent particles, without local fields or spin–orbit coupling. The free electrons' damping isn't calculated, but taken as 0.1 eV. The transitions between bands are smeared by 0.1 eV, and their lifetimes, which would smooth peaks and dips, are left out.", "A reflectance is a flat surface's at normal incidence, and the colour is that of its mirror reflection in daylight. They and ε are means over polarisations. The film is free-standing and has that mean ε, and the sunlight is AM1.5G. The sphere is far smaller than the wavelength, and a value for a range is a mean over photon energy. The dip is the lowest clear local minimum from 390 to 750 nm, and its place is only rough.", "The lowest plasmon is taken as the first energy at which ε₁ rises through zero with an ε₂ under 2, or under 5 if that zero is sharp. The strongest peak of energy loss can lie far higher. Over 8 eV ε₁ often grazes zero, so the plasmon can be many eV wide, and another zero could have counted. Its energy hasn't been tested against measurement."], "structure": {"cell": {"a": 5.247, "b": 3.019, "c": 5.285, "beta": 109.31}, "sites": [["Ti", "2m", 0.2619, 0, 0.7649], ["Ti", "2n", 0.2547, 0.5, 0.2413], ["C", "1a", 0, 0, 0], ["C", "1e", 0.5, 0.5, 0], ["O", "1f", 0, 0.5, 0.5], ["N", "1g", 0.5, 0, 0.5]], "relaxed_in": "r²SCAN", "starting_structure": "a calculated one from the Alexandria database"}, "values": {"unscreened_plasma_energy_of_free_electrons_eV": 5.31, "least_unscreened_plasma_energy_over_polarisations_eV": 4.31, "polarisation_of_plasmon_and_onset": "in the direction in which the crystal conducts best", "lowest_plasmon_eV": 12.01, "interband_onset_eV": null, "reflectance_percent": {"450 nm": 30, "550 nm": 31, "633 nm": 46, "650 nm": 50}, "permittivity_at_633_nm": {"ε1": -2.0, "ε2": 7.0}, "dip_in_reflectance": {"wavelength_nm": 490, "reflectance_percent": 29}, "interband_ε2": {"0.5 eV": 25, "0.75 eV": 21, "1 eV": 13, "1.25 eV": 14, "1.5 eV": 12, "2 eV": 6.5, "3 eV": 8.2, "5 eV": 9.2}, "plasmonic_quality_−ε1/ε2_at_633_nm": 0.29, "colour_CIELAB": {"L*": 64, "a*": 11, "b*": 4, "C*": 12}, "sunlight_absorbed_by_an_opaque_piece_percent": 44, "daylight_through_a_10_nm_film_percent": 52, "width_of_hyperbolic_range_eV": 0.0, "absorption_of_a_small_sphere_in_water_um2_per_um3": {"400 to 700 nm": 23, "700 to 1350 nm": 7.5}, "mean_interband_ε2_from_800_to_2500_nm": 16}, "ground_state": {"method": "r²SCAN", "program": "dft", "energy_above_hull_meV_per_atom": 9, "magnetic_order": "none"}, "notes_on_the_results": {"notes": ["The free electrons' plasma energy is 5.31 eV (5.9 along b, 5.6 at 14° from a and 4.3 at 33° from c). The plasmon is given for light polarised in the direction in which the crystal conducts best. That polarisation's ε₁ first rises through zero at 2.09 eV, but with an ε₂ of 5.0 that is too damped to count as a plasmon. The lowest zero that is sharp, or has little loss, is the plasmon at 12.01 eV.", "Up to 8 eV, the mean ε₂ of the transitions between bands has a local peak of 10 at 5.8 eV. For light polarised in the direction in which the crystal conducts best, the ε₂ of the transitions between bands is already over 1 at 0.3 eV, the lowest energy that is looked at, so no onset is given. A clear window, in which it stays under 1 just above the plasmon, is looked for only where the plasmon lies under 5 eV.", "At 633 nm, depending on the polarisation, the reflectance runs from 42 to 49%, a contrast of 7 points.", "Between 0.5 and 5 eV, a small sphere of it in water absorbs with its most prominent peak at 1.94 eV, where its cross-section for each volume is 33 μm² per μm³ and ε is −2.4 + 4.6i for the polarisation that absorbs most. The sphere's plasmon needs ε₁ near −3.5 and a small ε₂.", "From 0.97 eV to 1.44 eV, ε₁ is negative for one polarisation and positive for another, and that is the widest of several such stretches. But to count as hyperbolic it has to be larger in size than ε₂ in both, and no such range is 0.05 eV wide. Within that stretch it comes nearest at 1.12 eV, where ε is −26 + 9.4i along b and 9.0 + 16i perpendicular to the ab plane."]}, "run_times": {"this_property": ["r²SCAN single point with independent-particle optics (8 atoms, 686 k-points, 84 bands, k·p interpolation between the k-points): 78 s on 4 vCPUs (AMD EPYC)."]}}